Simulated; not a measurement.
{"series": "added F, on bare W(110)", "what_changes": "the coverage", "about": "These values are gathered from the members' own records, and the series may have further members that aren't given here. A pair of members is compared in the methods that have both. The methods disagree on it if two put it in opposite orders, each by more than any stated margin, and it's otherwise too close to tell if one is within that margin. Signs are counted likewise. A percentage is null where the mean size is within the margin. Agreement between methods doesn't show that they're right.", "quantities": [{"quantity": "the mean energy of 1/2 F₂(g) → F(surface), in eV", "methods_and_checks": ["r²SCAN+rVV10, on the lowest structures that a search on learned potentials and DFT's relaxations found. A mean or a change counts from the starting surface. RPBE and rev-vdW-DF2 are single points on the r²SCAN+rVV10 structures and lattice, and of those only rev-vdW-DF2 has dispersion. The cell keeps the untreated lattice, so a modified layer can be strained. Energies have no zero-point, thermal or spin–orbit terms, and none is a barrier. Against measurements, r²SCAN+rVV10 overbound atoms on metals by a mean 12% of their bonds (28% for halogens), where RPBE erred by 5%, and its shifts of levels were off by 38%. Both missed our marks."], "members": [{"member": "1.2 per nm², or 1/12 for each (1×1) cell of the unreconstructed face", "note": "The added atoms lie on the surface, and break none of its back bonds.", "r²SCAN+rVV10": -4.11, "RPBE": -3.52, "rev-vdW-DF2": -3.88}, {"member": "3.5 per nm², or 1/4 for each (1×1) cell of the unreconstructed face", "note": "The added atoms lie on the surface, and break none of its back bonds.", "r²SCAN+rVV10": -4.19, "RPBE": -3.54, "rev-vdW-DF2": -3.92}, {"member": "4.7 per nm², or 1/3 for each (1×1) cell of the unreconstructed face", "note": "The added atoms lie on the surface, and break none of its back bonds.", "r²SCAN+rVV10": -4.19, "RPBE": -3.5, "rev-vdW-DF2": -3.91}, {"member": "7.1 per nm², or 1/2 for each (1×1) cell of the unreconstructed face", "note": "The added atoms lie on the surface, and break none of its back bonds.", "r²SCAN+rVV10": -4.22, "RPBE": -3.55, "rev-vdW-DF2": -3.96}, {"member": "10.6 per nm², or 3/4 for each (1×1) cell of the unreconstructed face", "note": "The added atoms lie on the surface, and break none of its back bonds.", "r²SCAN+rVV10": -4.2, "RPBE": -3.53, "rev-vdW-DF2": -3.93}, {"member": "14.2 per nm², or 1 for each (1×1) cell of the unreconstructed face", "note": "The added atoms lie on the surface, and break none of its back bonds.", "r²SCAN+rVV10": -4.16, "RPBE": -3.42, "rev-vdW-DF2": -3.85}, {"member": "21.2 per nm², or 3/2 for each (1×1) cell of the unreconstructed face", "note": "Back bonds broken in the cell: 6. Added atoms that lie beneath a neighbour: 1. Atoms other than H, N, O, S and halogens that lie over 1.2 Å from the starting places that they best match: 1 W (up to 4.8 Å; 1 lifted by over 1.5 Å, and at most 4.0).", "r²SCAN+rVV10": -3.89, "RPBE": -3.28, "rev-vdW-DF2": -3.63}, {"member": "28.3 per nm², or 2 for each (1×1) cell of the unreconstructed face", "note": "Back bonds broken in the cell: 12. Added atoms that lie beneath a neighbour: 2. Atoms other than H, N, O, S and halogens that lie over 1.2 Å from the starting places that they best match: 2 W (up to 4.9 Å; 2 lifted by over 1.5 Å, and at most 4.1).", "r²SCAN+rVV10": -3.75, "RPBE": -3.2, "rev-vdW-DF2": -3.51}], "agreement": {"margin": 0.03, "all methods": {"on_each_member's_sign": {"agree": 8, "disagree": 0}, "on_each_pair's_order": {"agree": 15, "disagree": 1, "too_close_to_tell": 12}}, "RPBE against r²SCAN+rVV10": {"on_each_member's_sign": {"agree": 8, "disagree": 0}, "on_each_pair's_order": {"agree": 15, "disagree": 1, "too_close_to_tell": 12}, "mean_difference": 0.646, "mean_absolute_difference_as_percent_of_the_mean_size": 15.8, "mean_absolute_difference_in_changes_between_members_as_percent_of_their_mean_size": 39.7}, "rev-vdW-DF2 against r²SCAN+rVV10": {"on_each_member's_sign": {"agree": 8, "disagree": 0}, "on_each_pair's_order": {"agree": 18, "disagree": 0, "too_close_to_tell": 10}, "mean_difference": 0.265, "mean_absolute_difference_as_percent_of_the_mean_size": 6.5, "mean_absolute_difference_in_changes_between_members_as_percent_of_their_mean_size": 15.7}}}, {"quantity": "the change of the work function, in eV", "methods_and_checks": [{"for": ["1.2 per nm², or 1/12 for each (1×1) cell of the unreconstructed face", "3.5 per nm², or 1/4 for each (1×1) cell of the unreconstructed face", "4.7 per nm², or 1/3 for each (1×1) cell of the unreconstructed face", "7.1 per nm², or 1/2 for each (1×1) cell of the unreconstructed face", "10.6 per nm², or 3/4 for each (1×1) cell of the unreconstructed face", "14.2 per nm², or 1 for each (1×1) cell of the unreconstructed face"], "about": "r²SCAN+rVV10, on the lowest structures that a search on learned potentials and DFT's relaxations found. A mean or a change counts from the starting surface. RPBE and rev-vdW-DF2 are single points on the r²SCAN+rVV10 structures and lattice, and of those only rev-vdW-DF2 has dispersion. The cell keeps the untreated lattice, so a modified layer can be strained. Energies have no zero-point, thermal or spin–orbit terms, and none is a barrier. Against measurements, r²SCAN+rVV10 overbound atoms on metals by a mean 12% of their bonds (28% for halogens), where RPBE erred by 5%, and its shifts of levels were off by 38%. Both missed our marks."}, {"for": ["21.2 per nm², or 3/2 for each (1×1) cell of the unreconstructed face", "28.3 per nm², or 2 for each (1×1) cell of the unreconstructed face"], "about": "r²SCAN+rVV10, on the lowest structures that a search on learned potentials and DFT's relaxations found. A mean or a change counts from the starting surface. RPBE and rev-vdW-DF2 are single points on the r²SCAN+rVV10 structures and lattice, and of those only rev-vdW-DF2 has dispersion. The cell keeps the untreated lattice, so a modified layer can be strained. Energies have no zero-point, thermal or spin–orbit terms, and none is a barrier. Against measurements, r²SCAN+rVV10 overbound atoms on metals by a mean 12% of their bonds (28% for halogens), where RPBE erred by 5%, and its shifts of levels were off by 38%. Both missed our marks. A rebuilt layer's shift of levels depends on the structure that its search ended in, which all the methods share. In 76 such layers a second search moved it by a mean 22% (0.24 eV) in r²SCAN+rVV10, and by up to 2 eV, with a change of sign. It moved 78 plain overlayers' shifts by a mean 4%, and seven of those by 0.05 to 0.5 eV."}], "members": [{"member": "1.2 per nm², or 1/12 for each (1×1) cell of the unreconstructed face", "r²SCAN+rVV10": 0.05, "RPBE": 0.06, "rev-vdW-DF2": 0.07}, {"member": "3.5 per nm², or 1/4 for each (1×1) cell of the unreconstructed face", "r²SCAN+rVV10": 0.18, "RPBE": 0.17, "rev-vdW-DF2": 0.19}, {"member": "4.7 per nm², or 1/3 for each (1×1) cell of the unreconstructed face", "r²SCAN+rVV10": 0.09, "RPBE": 0.1, "rev-vdW-DF2": 0.13}, {"member": "7.1 per nm², or 1/2 for each (1×1) cell of the unreconstructed face", "r²SCAN+rVV10": 0.3, "RPBE": 0.3, "rev-vdW-DF2": 0.34}, {"member": "10.6 per nm², or 3/4 for each (1×1) cell of the unreconstructed face", "r²SCAN+rVV10": 0.69, "RPBE": 0.65, "rev-vdW-DF2": 0.7}, {"member": "14.2 per nm², or 1 for each (1×1) cell of the unreconstructed face", "r²SCAN+rVV10": 0.59, "RPBE": 0.53, "rev-vdW-DF2": 0.6}, {"member": "21.2 per nm², or 3/2 for each (1×1) cell of the unreconstructed face", "r²SCAN+rVV10": 0.71, "RPBE": 0.71, "rev-vdW-DF2": 0.73}, {"member": "28.3 per nm², or 2 for each (1×1) cell of the unreconstructed face", "r²SCAN+rVV10": 0.65, "RPBE": 0.63, "rev-vdW-DF2": 0.65}], "agreement": {"margin": 0.03, "all methods": {"on_each_member's_sign": {"agree": 8, "disagree": 0}, "on_each_pair's_order": {"agree": 26, "disagree": 0, "too_close_to_tell": 2}}, "RPBE against r²SCAN+rVV10": {"on_each_member's_sign": {"agree": 8, "disagree": 0}, "on_each_pair's_order": {"agree": 26, "disagree": 0, "too_close_to_tell": 2}, "mean_difference": -0.0137, "mean_absolute_difference_as_percent_of_the_mean_size": 4.6, "mean_absolute_difference_in_changes_between_members_as_percent_of_their_mean_size": 8.7}, "rev-vdW-DF2 against r²SCAN+rVV10": {"on_each_member's_sign": {"agree": 8, "disagree": 0}, "on_each_pair's_order": {"agree": 27, "disagree": 0, "too_close_to_tell": 1}, "mean_difference": 0.0188, "mean_absolute_difference_as_percent_of_the_mean_size": 4.6, "mean_absolute_difference_in_changes_between_members_as_percent_of_their_mean_size": 5.0}}}, {"quantity": "the energy to take off W(g), in eV", "methods_and_checks": ["r²SCAN+rVV10. Each value is one local removal from the lowest structure that a search found, with ligands from within 5 Å. What stays behind was only relaxed, so a value is an upper bound, and can jump by several eV between members with the atom that was within reach and how well its hole heals. All the methods share those structures, so their agreement doesn't make such a jump a trend in etching. None has been checked against a measurement. RPBE and rev-vdW-DF2 are single points on the r²SCAN+rVV10 structures and lattice, and of those only rev-vdW-DF2 has dispersion. The cell keeps the untreated lattice, so a modified layer can be strained. Energies have no zero-point, thermal or spin–orbit terms, and none is a barrier."], "members": [{"member": "1.2 per nm², or 1/12 for each (1×1) cell of the unreconstructed face", "note": "Bonds cut: 6 W–W and 1 W–F.", "r²SCAN+rVV10": 9.71, "RPBE": 8.83, "rev-vdW-DF2": 9.96}, {"member": "3.5 per nm², or 1/4 for each (1×1) cell of the unreconstructed face", "note": "Bonds cut: 6 W–W and 1 W–F.", "r²SCAN+rVV10": 9.27, "RPBE": 8.24, "rev-vdW-DF2": 9.53}, {"member": "4.7 per nm², or 1/3 for each (1×1) cell of the unreconstructed face", "note": "Bonds cut: 6 W–W and 1 W–F.", "r²SCAN+rVV10": 8.74, "RPBE": 7.74, "rev-vdW-DF2": 8.99}, {"member": "7.1 per nm², or 1/2 for each (1×1) cell of the unreconstructed face", "note": "Bonds cut: 6 W–W and 2 W–F.", "r²SCAN+rVV10": 8.56, "RPBE": 7.78, "rev-vdW-DF2": 9.01}, {"member": "10.6 per nm², or 3/4 for each (1×1) cell of the unreconstructed face", "note": "Bonds cut: 6 W–W and 2 W–F.", "r²SCAN+rVV10": 8.37, "RPBE": 7.61, "rev-vdW-DF2": 8.78}, {"member": "14.2 per nm², or 1 for each (1×1) cell of the unreconstructed face", "note": "Bonds cut: 6 W–W and 2 W–F.", "r²SCAN+rVV10": 8.28, "RPBE": 7.08, "rev-vdW-DF2": 8.51}], "agreement": {"margin": 0.03, "all methods": {"on_each_member's_sign": {"agree": 6, "disagree": 0}, "on_each_pair's_order": {"agree": 14, "disagree": 1}}, "RPBE against r²SCAN+rVV10": {"on_each_member's_sign": {"agree": 6, "disagree": 0}, "on_each_pair's_order": {"agree": 14, "disagree": 1}, "mean_difference": -0.942, "mean_absolute_difference_as_percent_of_the_mean_size": 10.7, "mean_absolute_difference_in_changes_between_members_as_percent_of_their_mean_size": 30.6}, "rev-vdW-DF2 against r²SCAN+rVV10": {"on_each_member's_sign": {"agree": 6, "disagree": 0}, "on_each_pair's_order": {"agree": 14, "disagree": 0, "too_close_to_tell": 1}, "mean_difference": 0.308, "mean_absolute_difference_as_percent_of_the_mean_size": 3.5, "mean_absolute_difference_in_changes_between_members_as_percent_of_their_mean_size": 15.9}}}, {"quantity": "the energy to take off WF₄(g), in eV", "methods_and_checks": ["r²SCAN+rVV10. Each value is one local removal from the lowest structure that a search found, with ligands from within 5 Å. What stays behind was only relaxed, so a value is an upper bound, and can jump by several eV between members with the atom that was within reach and how well its hole heals. All the methods share those structures, so their agreement doesn't make such a jump a trend in etching. None has been checked against a measurement. RPBE and rev-vdW-DF2 are single points on the r²SCAN+rVV10 structures and lattice, and of those only rev-vdW-DF2 has dispersion. The cell keeps the untreated lattice, so a modified layer can be strained. Energies have no zero-point, thermal or spin–orbit terms, and none is a barrier."], "members": [{"member": "4.7 per nm², or 1/3 for each (1×1) cell of the unreconstructed face", "note": "Bonds cut: 6 W–W and 8 W–F. It had 2 of its 4 ligands, and took 2 from other atoms.", "r²SCAN+rVV10": 7.91, "RPBE": 5.29, "rev-vdW-DF2": 6.95}, {"member": "7.1 per nm², or 1/2 for each (1×1) cell of the unreconstructed face", "note": "Bonds cut: 6 W–W and 8 W–F. It had 1 of its 4 ligands, and took 3 from other atoms.", "r²SCAN+rVV10": 7.97, "RPBE": 5.28, "rev-vdW-DF2": 7.03}, {"member": "10.6 per nm², or 3/4 for each (1×1) cell of the unreconstructed face", "note": "Bonds cut: 6 W–W and 9 W–F. It had 1 of its 4 ligands, but by the net change it left 1 of those behind, and took 4 from other atoms.", "r²SCAN+rVV10": 7.51, "RPBE": 4.8, "rev-vdW-DF2": 6.55}, {"member": "14.2 per nm², or 1 for each (1×1) cell of the unreconstructed face", "note": "Bonds cut: 6 W–W and 7 W–F. It had 3 of its 4 ligands, and took 1 from other atoms.", "r²SCAN+rVV10": 6.06, "RPBE": 2.81, "rev-vdW-DF2": 4.97}, {"member": "21.2 per nm², or 3/2 for each (1×1) cell of the unreconstructed face", "note": "Bonds cut: 5 W–W and 8 W–F. It had 3 of its 4 ligands, but by the net change it left 2 of those behind, and took 3 from other atoms.", "r²SCAN+rVV10": 4.62, "RPBE": 2.09, "rev-vdW-DF2": 4.03}, {"member": "28.3 per nm², or 2 for each (1×1) cell of the unreconstructed face", "note": "Bonds cut: 9 W–F and 5 W–W. It had 3 of its 4 ligands, but by the net change it left 2 of those behind, and took 3 from other atoms.", "r²SCAN+rVV10": 4.41, "RPBE": 1.16, "rev-vdW-DF2": 3.57}], "agreement": {"margin": 0.03, "all methods": {"on_each_member's_sign": {"agree": 6, "disagree": 0}, "on_each_pair's_order": {"agree": 14, "disagree": 0, "too_close_to_tell": 1}}, "RPBE against r²SCAN+rVV10": {"on_each_member's_sign": {"agree": 6, "disagree": 0}, "on_each_pair's_order": {"agree": 14, "disagree": 0, "too_close_to_tell": 1}, "mean_difference": -2.84, "mean_absolute_difference_as_percent_of_the_mean_size": 44.3, "mean_absolute_difference_in_changes_between_members_as_percent_of_their_mean_size": 18.9}, "rev-vdW-DF2 against r²SCAN+rVV10": {"on_each_member's_sign": {"agree": 6, "disagree": 0}, "on_each_pair's_order": {"agree": 15, "disagree": 0}, "mean_difference": -0.897, "mean_absolute_difference_as_percent_of_the_mean_size": 14.0, "mean_absolute_difference_in_changes_between_members_as_percent_of_their_mean_size": 9.9}}}, {"quantity": "the energy to take off WF₆(g), in eV", "methods_and_checks": ["r²SCAN+rVV10. Each value is one local removal from the lowest structure that a search found, with ligands from within 5 Å. What stays behind was only relaxed, so a value is an upper bound, and can jump by several eV between members with the atom that was within reach and how well its hole heals. All the methods share those structures, so their agreement doesn't make such a jump a trend in etching. None has been checked against a measurement. RPBE and rev-vdW-DF2 are single points on the r²SCAN+rVV10 structures and lattice, and of those only rev-vdW-DF2 has dispersion. The cell keeps the untreated lattice, so a modified layer can be strained. Energies have no zero-point, thermal or spin–orbit terms, and none is a barrier."], "members": [{"member": "7.1 per nm², or 1/2 for each (1×1) cell of the unreconstructed face", "note": "Bonds cut: 6 W–W and 12 W–F. It had 1 of its 6 ligands, and took 5 from other atoms.", "r²SCAN+rVV10": 7.61, "RPBE": 4.53, "rev-vdW-DF2": 6.59}, {"member": "10.6 per nm², or 3/4 for each (1×1) cell of the unreconstructed face", "note": "Bonds cut: 6 W–W and 13 W–F. It had 1 of its 6 ligands, but by the net change it left 1 of those behind, and took 6 from other atoms. With the rest in its lowest known form it would be 6.35 eV in r²SCAN+rVV10.", "r²SCAN+rVV10": 6.81, "RPBE": 3.64, "rev-vdW-DF2": 5.73}, {"member": "14.2 per nm², or 1 for each (1×1) cell of the unreconstructed face", "note": "Bonds cut: 6 W–W and 13 W–F. It had 3 of its 6 ligands, and took 3 from other atoms. With the rest in its lowest known form it would be 5.01 eV in r²SCAN+rVV10.", "r²SCAN+rVV10": 6.75, "RPBE": 2.76, "rev-vdW-DF2": 5.3}, {"member": "21.2 per nm², or 3/2 for each (1×1) cell of the unreconstructed face", "note": "Bonds cut: 1 W–F. It had 6 of its 6 ligands already. With the rest in its lowest known form it would be 0.21 eV in r²SCAN+rVV10.", "r²SCAN+rVV10": 0.52, "RPBE": -0.55, "rev-vdW-DF2": 0.37}, {"member": "28.3 per nm², or 2 for each (1×1) cell of the unreconstructed face", "note": "Bonds cut: 3 W–F. It had 6 of its 6 ligands, but by the net change it left 1 of those behind, and took 1 from other atoms.", "r²SCAN+rVV10": 0.48, "RPBE": -1.15, "rev-vdW-DF2": 0.1}], "agreement": {"margin": 0.03, "all methods": {"on_each_member's_sign": {"agree": 3, "disagree": 2}, "on_each_pair's_order": {"agree": 10, "disagree": 0}}, "RPBE against r²SCAN+rVV10": {"on_each_member's_sign": {"agree": 3, "disagree": 2}, "on_each_pair's_order": {"agree": 10, "disagree": 0}, "mean_difference": -2.59, "mean_absolute_difference_as_percent_of_the_mean_size": 58.4, "mean_absolute_difference_in_changes_between_members_as_percent_of_their_mean_size": 35.9}, "rev-vdW-DF2 against r²SCAN+rVV10": {"on_each_member's_sign": {"agree": 5, "disagree": 0}, "on_each_pair's_order": {"agree": 10, "disagree": 0}, "mean_difference": -0.816, "mean_absolute_difference_as_percent_of_the_mean_size": 18.4, "mean_absolute_difference_in_changes_between_members_as_percent_of_their_mean_size": 16.1}}}, {"quantity": "the energy to take off WF₅(g), in eV", "methods_and_checks": ["r²SCAN+rVV10. Each value is one local removal from the lowest structure that a search found, with ligands from within 5 Å. What stays behind was only relaxed, so a value is an upper bound, and can jump by several eV between members with the atom that was within reach and how well its hole heals. All the methods share those structures, so their agreement doesn't make such a jump a trend in etching. None has been checked against a measurement. RPBE and rev-vdW-DF2 are single points on the r²SCAN+rVV10 structures and lattice, and of those only rev-vdW-DF2 has dispersion. The cell keeps the untreated lattice, so a modified layer can be strained. Energies have no zero-point, thermal or spin–orbit terms, and none is a barrier."], "members": [{"member": "21.2 per nm², or 3/2 for each (1×1) cell of the unreconstructed face", "note": "Bonds cut: 1 W–F. It had 5 of its 5 ligands already.", "r²SCAN+rVV10": 1.85, "RPBE": 0.91, "rev-vdW-DF2": 1.74}, {"member": "28.3 per nm², or 2 for each (1×1) cell of the unreconstructed face", "note": "Bonds cut: 1 W–F. It had 5 of its 5 ligands already.", "r²SCAN+rVV10": 2.06, "RPBE": 0.93, "rev-vdW-DF2": 1.89}], "agreement": {"margin": 0.03, "all methods": {"on_each_member's_sign": {"agree": 2, "disagree": 0}, "on_each_pair's_order": {"agree": 0, "disagree": 0, "too_close_to_tell": 1}}, "RPBE against r²SCAN+rVV10": {"on_each_member's_sign": {"agree": 2, "disagree": 0}, "on_each_pair's_order": {"agree": 0, "disagree": 0, "too_close_to_tell": 1}, "mean_difference": -1.03, "mean_absolute_difference_as_percent_of_the_mean_size": 52.9, "mean_absolute_difference_in_changes_between_members_as_percent_of_their_mean_size": 90.5}, "rev-vdW-DF2 against r²SCAN+rVV10": {"on_each_member's_sign": {"agree": 2, "disagree": 0}, "on_each_pair's_order": {"agree": 1, "disagree": 0}, "mean_difference": -0.14, "mean_absolute_difference_as_percent_of_the_mean_size": 7.2, "mean_absolute_difference_in_changes_between_members_as_percent_of_their_mean_size": 28.6}}}]}